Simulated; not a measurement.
{"formula": "Rb5NbO4F2", "space_group": "Amm2", "property": "effective masses", "method": {"name": "r²SCAN without spin–orbit coupling or phonons, as the bare bands' conductivity masses, averaged over each edge's carriers at 300 K", "program": "The DFT code and BoltzTraP2 26.3.1", "known_error": "We have no test on bands as narrow as its holes', whose masses depend strongly on the functional, and whose real carriers often hop as small polarons, while in our tests the electrons' masses of 12 semiconductors were 8% off HSE06's."}, "notes": ["A carrier's mass is the harmonic mean over directions.", "The distance to the next band is the least at one k-point, among the states within 0.1 eV of the edge.", "Values are capped at 50 mₑ. A heavier mass is only rough, and the interpolation's noise can make it far too light.", "The remaining notes are on the crystal's structure and ground state.", "In a wide-gap oxide of Ti, V, Nb, Ta, Mo or W, the gap in r²SCAN is typically 0 to 15% below the measured edge of absorption, by our tests."], "values": {"electron_mass_mₑ": 0.59, "electron_masses_by_direction_mₑ": {"along b": 0.54, "along c": 0.61, "along a": 0.62}, "electron_density_of_states_mass_mₑ": 0.58, "effective_density_of_conduction_states_at_300_K_per_cm3": 1.1e+19, "conduction_bottom_at": "Γ", "distance_to_the_next_conduction_band_eV": 1.6, "hole_mass_mₑ": 6.8, "hole_masses_by_direction_mₑ": {"along a": 2.3, "along c": "over 50", "along b": "over 50"}, "hole_density_of_states_mass_mₑ": 15, "effective_density_of_valence_states_at_300_K_per_cm3": 1.5e+21, "valence_top_at": "Γ", "distance_to_the_next_valence_band_eV": 0.01}, "structure": {"cell": {"a": 8.071, "b": 10.308, "c": 6.561}, "sites": [["Rb", "2a", 0, 0, 0], ["Rb", "8f", 0.2604, 0.1835, 0.4862], ["Nb", "2b", 0.5, 0, -0.0072], ["O", "4c", 0.3129, 0, 0.1578], ["O", "4e", 0.5, 0.1456, 0.8258], ["F", "4d", 0, 0.2148, 0.7504]], "relaxed_in": "r²SCAN", "starting_structure": "a calculated one from the Alexandria database"}, "ground_state": {"method": "r²SCAN", "program": "dft", "energy_above_hull_meV_per_atom": 18, "magnetic_order": "none"}, "notes_on_the_results": {"notes": ["Holes, whose edge lies at Γ: 2.31 mₑ along a, over 170 along c and over 170 along b, with a harmonic mean of 6.75. Their density-of-states mass, with all bands and valleys, is 15.5 mₑ. At the edge's own wavevector, the next band lies 0.08 eV lower. Among the states within 0.1 eV of the edge, that vertical distance falls to about 0.01 eV."]}, "run_times": {"this_property": ["r²SCAN single point with band energies (12 atoms, 45 k-points, bands at 42 k-points): 14 s on 4 vCPUs (AMD EPYC).", "r²SCAN single point with band energies, 4 runs (12 atoms, 45 k-points): from 19 s (bands at 320 k-points) to 33 s (bands at 241 k-points) on 16 vCPUs (Intel Xeon), summing to 1.9 min.", "BoltzTraP2, band interpolation and Boltzmann transport (12 atoms, 7 bands, 503 irreducible k-points): 5 s on 4 vCPUs (AMD EPYC).", "Together these used 31 vCPU-minutes."]}}